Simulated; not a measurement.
{"formula": "Ag2CdSiSe2S2", "space_group": "C2", "property": "point defect", "of": {"defect": "Ag vacancy"}, "method": {"name": "HSE06 supercell at one k-point, with the atoms held where r²SCAN left them after a search in PBEsol, and corrected for its size", "program": "VASP 6.6.1, with our DFT code for the band gap and the permittivities, and pydefect 0.10.1 for the correction"}, "notes": ["Charges from +1 to −1 were calculated, in a supercell of 48 atoms whose images lie 10.8 Å apart. There, at one mean-value k-point, away from Γ, VASP relaxed six defect structures with PBEsol, and then, with r²SCAN, the best at each charge that the defect held. A relaxation stops, often at its first step in the second functional, once it is predicted to gain under 4 meV more in the first or 8 meV in the second, and that gain is counted. One that runs out of steps may have up to 50 meV left. The size correction (after Kumagai and Oba) uses a static permittivity of 8.7 to 10.2 by axis.", "A shallow level's depth isn't the hybrid's own, since the model takes its mass and permittivity from the study in r²SCAN.", "The remaining notes are on the crystal's structure and ground state.", "r²SCAN puts Cu's and Ag's filled d levels too high, so such a compound's gap is typically 0.6 to 1.1 eV too narrow, and can close."], "caution": "Some of these results are doubtful; see the notes after them.", "structure": {"cell": {"a": 13.061, "b": 5.675, "c": 5.685, "beta": 115.06}, "sites": [["Ag", "4c", 0.2498, 0, 0.2875], ["Cd", "2a", 0, 0.5184, 0], ["Si", "2b", 0, 0.0255, 0.5], ["Se", "4c", 0.1207, 0.7959, 0.8344], ["S", "4c", 0.1065, 0.2337, 0.3819]], "relaxed_in": "r²SCAN", "starting_structure": "a calculated one from the Open Quantum Materials Database"}, "values": {"host_band_gap_eV": 1.72, "stable_charges": [0, -1], "transition_levels": [{"charges": "0/-1", "above_valence_band_eV": 0.15, "below_conduction_band_eV": 1.57, "kind": "shallow acceptor"}]}, "ground_state": {"method": "r²SCAN", "program": "our DFT code", "energy_above_hull_meV_per_atom": 33, "magnetic_order": "none"}, "notes_on_the_results": {"notes": ["VASP then ran HSE06 on two of the defect's structures and on the perfect cell, with the atoms held. Those are the states that were stable in r²SCAN or might become so, and the hybrid hasn't tested any other charge. The valence-band top is the perfect cell's highest level, moved by r²SCAN's step from its k-point to the true top, and the gap of 1.7 eV is HSE06's by our DFT code.", "As the Fermi level rises through the gap, the defect's charge goes from 0 to −1. (0/−1) is shallow: no deeper state of its hole was found, and a hydrogen-like model with a calculated band mass of 1 free-electron masses binds it by roughly 0.15 eV. No positive state was found to be stable in the gap.", "Counting from the valence-band top, the study from r²SCAN's energies, in the same gap, has (0/−1) shallow, about 0.15 eV from the valence-band top by a hydrogen-like model.", "At a charge of −1, its 2 nearest S (at first 2.52 Å away) move about 0.15 Å inwards, and its 2 nearest Se (at first 2.67 Å away) move about 0.2 Å inwards.", "In HSE06 some of the charge is in a band at a charge of 0, so that state is left out.", "These further numbers aren't settled. A state at a charge of 0 isn't counted, since some of the charge is in a band. If it is counted, then by HSE06's own states, at 0 and −1, (0/−1) lies 0.08 eV above the valence-band top. The energy of so spread a hole depends on the cell. At its one k-point, the perfect crystal's highest filled level lies 0.19 eV below the valence-band top, and the hole gains up to 0.11 eV by exchange with itself."], "on_the_method": {"known_error": "This sort of defect wasn't checked systematically, but donors' levels deeper than 0.1 eV were 0.3 eV from measured ones on average, and anion vacancies' 0.5 eV."}}, "run_times": {"this_property": ["Our DFT code, r²SCAN single point (8 atoms, 48 k-points): 9 s on 4 vCPUs (Intel Xeon 6975P-C).", "Our DFT code, HSE06 single point with band energies (8 atoms, 75 k-points, bands at 2 k-points): 75 s on 16 vCPUs (AMD EPYC).", "Our DFT code, r²SCAN single point with band energies (8 atoms, 5×5×5 k-mesh, bands at 4 k-points): 21 s on 4 vCPUs (AMD EPYC).", "Our DFT code, r²SCAN DFPT Γ-point phonons, permittivity and Born charges with their ground state (8 atoms, 128 k-points, further k-points of its own for the field's response): 4.7 min on 16 vCPUs (Intel Xeon).", "pydefect, finite-size charge corrections, 6 runs: 2 to 3 s each on 4 vCPUs (AMD EPYC), summing to 17 s.", "Its runs, timed or not, include those on the perfect crystal, and the semilocal search for the defect's structures."]}}